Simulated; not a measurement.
{"formula": "Rh7Ir2", "space_group": "P-31m", "property": "electric field gradients and quadrupole couplings", "method": {"name": "r²SCAN", "program": "dft", "known_error": "These runs use's own PAW data, which differ from the ground state's."}, "notes": ["The gradients are for atoms at rest. Vzz is the tensor's principal value of largest size. A coupling is the size of eQVzz/h, for the isotope's tabulated quadrupole moment Q (Stone, IAEA, INDC(NDS)-0833, 2021). A site's number counts its element's sites in the structure's order.", "Spin–orbit coupling is left out, which can move the gradients at and beside Ir. In our tests it moved some heavy elements' by next to nothing, and Bi's in Bi₂Se₃ by over half."], "caution": "Some of these results are doubtful; see the notes after them.", "structure": {"cell": {"a": 4.665, "c": 6.6}, "sites": [["Rh", "1a", 0, 0, 0], ["Rh", "6k", 0.3353, 0, 0.3327], ["Ir", "2c", "1/3", "2/3", 0]], "relaxed_in": "r²SCAN", "starting_structure": "a calculated one from the Alexandria database"}, "values": {"sites": {"Rh1": {"Vzz_1e21_V_per_m2": 1.6, "asymmetry": 0.0}, "Rh2": {"Vzz_1e21_V_per_m2": -0.61, "asymmetry": 0.59}, "Ir": {"Vzz_1e21_V_per_m2": 1.51, "asymmetry": 0.0, "Vzz_axis": "along c", "isotope": "191Ir", "quadrupole_coupling_size_MHz": 29.7, "highest_NQR_line_MHz": 14.9}}}, "ground_state": {"method": "r²SCAN", "program": "dft", "energy_above_hull_meV_per_atom": 3, "magnetic_order": "none"}, "notes_on_the_results": {"notes": ["By Löwdin's projections in the DFT code, Ir's d orbitals hold 7.81 electrons, and dxy + dx²−y² − (dxz + dyz)/2 − dz² is −0.03, with z along the axis of Vzz. These counts move charge from anions to cations, so they compare only between sites with like neighbours, and to about 0.03 electron. A positive imbalance makes Vzz more positive, but uneven p orbitals, which aren't counted, often outweigh it.", "The gradient at Ir is less sure than the known error says.", "At Rh1 and Rh2, a coarser mesh of k-points may change the gradient by up to a quarter, or by 0.04 × 10²¹ V/m² where it is small."]}, "run_times": {"this_property": ["r²SCAN single point with electric field gradients (9 atoms, 3,000 k-points): 2.4 min on 4 vCPUs (Intel Xeon).", "r²SCAN single point with electric field gradients on a coarser k-mesh as a check (9 atoms, 1,536 k-points): 84 s on 4 vCPUs (Intel Xeon).", "r²SCAN single point (9 atoms, 648 k-points): 27 s on 4 vCPUs (AMD EPYC).", "Together these used 17 vCPU-minutes."]}}